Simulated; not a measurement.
{"formula": "NaCr2MoF8", "space_group": "C2/m", "property": "effective masses", "method": {"name": "r²SCAN+U without spin–orbit coupling or phonons, as the bare bands' conductivity masses, averaged over each edge's carriers at 300 K", "program": "The DFT code and BoltzTraP2 26.3.1"}, "notes": ["A carrier's mass is the harmonic mean over directions.", "The distance to the next band is the least at one k-point, among the states within 0.1 eV of the edge.", "The moments are held in their order, which a real crystal may have lost at 300 K. Another order, even of nearly the same energy, can halve or double a heavy mass.", "Values are capped at 50 mₑ. A heavier mass is only rough, and the interpolation's noise can make it far too light.", "These masses can depend strongly on the U, and with the same U two codes differed by a quarter in one of our tests. Real carriers in such a crystal may hop as small polarons, which are left out.", "The remaining notes are on the crystal's structure and ground state.", "The gap in r²SCAN+U may be too narrow, but a U on Mo or W can also open a gap in a crystal that is really a metal.", "r²SCAN+U can choose the wrong magnetic order, or give one to a crystal that really has none."], "caution": "Some of these results are doubtful; see the notes after them.", "values": {"electron_mass_mₑ": 2.9, "electron_masses_by_direction_mₑ": {"along b": 1.2, "at 2° from the normal to the ab plane": 7.2, "at 2° from a": 19}, "electron_density_of_states_mass_mₑ": 4.2, "effective_density_of_conduction_states_at_300_K_per_cm3": 2.1e+20, "distance_to_the_next_conduction_band_of_its_spin_eV": 0.16, "hole_mass_mₑ": 29, "hole_masses_by_direction_mₑ": {"at 17° from [10−1]": 17, "along b": 39, "at 15° from [101]": "over 50"}, "hole_density_of_states_mass_mₑ": 15, "effective_density_of_valence_states_at_300_K_per_cm3": 1.5e+21, "distance_to_the_next_valence_band_of_its_spin_eV": 0.0}, "structure": {"cell": {"a": 7.04, "b": 6.728, "c": 6.878, "beta": 94.9}, "sites": [["Na", "2a", 0, 0, 0], ["Cr", "4i", 0.4914, 0, 0.757], ["Mo", "2c", 0, 0, 0.5], ["F", "4i", 0.2958, 0, 0.5259], ["F", "4i", 0.3148, 0, 0.0255], ["F", "8j", 0.0013, 0.2015, 0.7276]], "relaxed_in": "r²SCAN+U (U = 1 eV on Cr and 2.7 eV on Mo)", "starting_structure": "a calculated one from the Alexandria database"}, "ground_state": {"method": "r²SCAN+U", "program": "dft", "energy_above_hull_meV_per_atom": 87, "magnetic_order": "antiferromagnetic"}, "notes_on_the_results": {"notes": ["Holes: 17.4 mₑ at 17° from [10−1], 38.8 along b and 53 at 15° from [101], with a harmonic mean of 29.3. Their density-of-states mass, with all bands and valleys, is 15.2 mₑ. At the edge's own wavevector, the next band of its spin lies 0.09 eV lower. Among the states within 0.1 eV of the edge, that vertical distance falls to zero.", "The magnetic cell is twice as large as the crystal's primitive cell. That folds the bands, so the next band can be the same one, brought from another wavevector.", "The remaining notes are on the crystal's structure and ground state.", "The lowest calculated mixture of competing phases rests on the fitted energy of Mo, with which that metal's compounds are usually off by 0.1 eV for each of its atoms, and seldom by over 0.3. Alloys and other metal-rich compounds of Mo are left out in r²SCAN+U, and one of them might lower the mixture."], "on_the_method": {"known_error": "We have no test on magnets or on bands as narrow as its holes', whose masses depend strongly on the functional and the U, and whose real carriers often hop as small polarons."}}, "run_times": {"this_property": ["r²SCAN+U single point with band energies, 5 runs (24 atoms, 128 k-points, spin-polarised): from 41 s (bands at 55 k-points) to 1.9 min (bands at 320 k-points) on 16 vCPUs (Intel Xeon), summing to 6.8 min.", "BoltzTraP2, band interpolation and Boltzmann transport (24 atoms, 8 bands, 561 irreducible k-points): 4 s on 4 vCPUs (AMD EPYC).", "Together these used 1.8 vCPU-hours."]}}